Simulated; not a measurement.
{"formula": "Cu3Al", "space_group": "I4/mmm", "property": "relaxed structure and formation energy", "method": {"name": "r²SCAN", "program": "dft", "known_error": "On alloys and other crystals with few anions or none in our tests, it missed measured formation enthalpies by 0.05 eV per atom and volumes by 1.5% on average. Its competing phases and elements may have used one too. Put on one zero, their energies agreed within 0.13 meV per atom in nine of ten, but about one magnetic run in fifty ended in another state."}, "notes": ["The hull is built from a list of measured and predicted phases of these elements, in the same method. Most of those were relaxed by a learned potential and then loosely by DFT, which in a few left the potential's cell as it was.", "In our tests the cohesive energies of 22 transition metals missed by 0.4 eV per atom on average, and a compound carries its elements' errors in proportion.", "The states at the Fermi level are averaged over about 0.1 eV.", "A label such as Cu1 counts that element's sites, in the structure's order.", "The formation energy is relative to fcc Cu and fcc Al."], "values": {"formation_energy_eV_per_atom": -0.196, "energy_above_hull_meV_per_atom": 2, "cohesive_energy_eV_per_atom": 4.01, "band_gap_eV": 0.0, "states_at_fermi_level_per_eV_per_atom": 0.3, "unenhanced_sommerfeld_coefficient_mJ_per_K2_per_mol_of_atoms": 0.71, "density_g_per_cm3": 7.5, "volume_Å3_per_atom": 12.05, "magnetic_order": "none", "dimensions_of_bonding": 3, "is_polar": false, "nearest_neighbours_Å": {"Cu–Al": 2.55, "Cu–Cu": 2.55}, "neighbours": {"Cu1": "4 Al at 2.55 Å and 8 Cu at 2.58 Å [cuboctahedron]", "Cu2": "8 Cu (4 at 2.55 and 4 at 2.58 Å) and 4 Al at 2.58 Å [cuboctahedron]", "Al": "12 Cu (4 at 2.55 and 8 at 2.58 Å) [cuboctahedron]"}, "shortest_distances_of_other_pairs_Å": {"Al–Al": 3.61}, "lowest_mixture_of_other_formulas": [{"formula": "Cu10Al3", "space_group": "P6_3/m", "share_of_atoms": 0.75, "formation_energy_eV_per_atom": -0.188, "structure_is_by_analogy": true}, {"formula": "Cu9Al4", "space_group": "P-43m", "share_of_atoms": 0.25, "formation_energy_eV_per_atom": -0.23, "structure_is_from": "the Materials Project"}], "energy_above_that_mixture_meV_per_atom": 2}, "measured": ["Measured on Cu3Al (phase not stated): formation enthalpy -16.8 kcal/mol (298 K)."], "structure": {"cell": {"a": 3.613, "c": 7.385}, "sites": [["Cu", "2a", 0, 0, 0], ["Cu", "4d", 0, 0.5, 0.25], ["Al", "2b", 0, 0, 0.5]], "relaxed_in": "r²SCAN", "before_relaxation": {"source": "a calculated one from the Alexandria database", "space_group": "C2/m", "cell": {"a": 8.867, "b": 2.852, "c": 4.221, "beta": 109.88}, "sites": [["Cu", "2a", 0, 0, 0], ["Cu", "4i", 0.251, 0, 0.7516], ["Al", "2d", 0, 0.5, 0.5]]}}, "notes_on_the_results": {"notes": ["DFT reaches this structure both by itself and after a learned potential has taken the relaxation's first steps. No distortion of lower symmetry was looked for, except any that an order of spins or orbitals brings, so the crystal may be unstable against one.", "The crystal's relaxation began in space group C2/m with 4 atoms in the primitive cell, and ended within 0.03 Å of the higher symmetry of space group I4/mmm.", "Another structure of this formula, one from the Materials Project in space group Pmmn, lies 4 meV per atom below the crystal, which counts as a tie, and has nearly the same volume.", "No lower state came from starting with parallel spins."]}, "run_times": {"relaxation_and_ground_state": ["The learned potential PET-MAD, first guess at the structure, which DFT may not use (4 atoms): 11 s on 4 vCPUs (Intel Xeon).", "r²SCAN single point, 5 runs (4 atoms): from 7 s (160 k-points, spin-polarised) to 12 s (640 k-points, spin-polarised, light settings) on 4 vCPUs (AMD EPYC), summing to 45 s.", "r²SCAN relaxation, 3 runs (4 atoms): from 12 s (336 k-points, 7 steps) to 21 s (768 k-points, 9 steps) on 4 vCPUs (AMD EPYC), summing to 48 s.", "r²SCAN relaxation (4 atoms, 4,320 k-points, 9 steps): 23 s on 16 vCPUs (AMD EPYC).", "r²SCAN single point with band energies (4 atoms, 972 k-points, bands at 672 k-points): 15 s on 4 vCPUs (AMD EPYC).", "Together these used 14 vCPU-minutes."]}}